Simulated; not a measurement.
{"formula": "CaMg(CO3)2", "space_group": "R-3", "property": "point defect", "of": {"defect": "O vacancy"}, "method": {"name": "HSE06 supercell at one k-point, with the atoms held where r²SCAN left them after a search in PBEsol, and corrected for its size", "program": "VASP 6.6.1, with our DFT code for the band gap and the permittivities, and pydefect 0.10.1 for the correction", "known_error": "Seven anion vacancies' levels were 0.5 eV from measured ones on average."}, "notes": ["Charges from +2 to −2 were calculated, in a supercell of 80 atoms whose images lie 9.6 Å apart. There, at one mean-value k-point, away from Γ, VASP relaxed nine defect structures with PBEsol, and then, with r²SCAN, the best at each charge that the defect held. A relaxation stops, often at its first step in the second functional, once it is predicted to gain under 4 meV more in the first or 8 meV in the second, and that gain is counted. One that runs out of steps may have up to 50 meV left. The size correction (after Kumagai and Oba) uses a static permittivity of 6.4 to 8.0 by axis.", "The remaining notes are on the crystal's structure and ground state.", "The gap in r²SCAN is typically 20 to 30% too narrow, by our tests."], "caution": "Some of these results are doubtful; see the notes after them.", "values": {"host_band_gap_eV": 7.21, "stable_charges": [2, 1, 0, -1], "transition_levels": [{"charges": "+2/+1", "above_valence_band_eV": 2.4, "below_conduction_band_eV": 4.81}, {"charges": "+1/0", "above_valence_band_eV": 2.75, "below_conduction_band_eV": 4.46}, {"charges": "0/-1", "above_valence_band_eV": 6.07, "below_conduction_band_eV": 1.14}]}, "structure": {"cell": {"a": 4.81, "c": 15.937}, "sites": [["Ca", "3a", 0, 0, 0], ["Mg", "3b", 0, 0, 0.5], ["C", "6c", 0, 0, 0.2427], ["O", "18f", 0.0342, 0.2826, 0.2437]], "relaxed_in": "r²SCAN", "starting_structure": "a measured one from the Crystallography Open Database"}, "ground_state": {"method": "r²SCAN", "program": "our DFT code", "energy_above_hull_meV_per_atom": 0, "magnetic_order": "none"}, "notes_on_the_results": {"notes": ["VASP then ran HSE06 on five of the defect's structures and on the perfect cell, with the atoms held. Those are the states that were stable in r²SCAN or might become so, and the hybrid hasn't tested any other charge. The valence-band top is the perfect cell's highest level, moved by r²SCAN's step from its k-point to the true top, and the gap of 7.2 eV is HSE06's by our DFT code.", "As the Fermi level rises through the gap, the defect's charge goes from +2 to +1, then 0, then −1. (+2/+1) lies 2.40 eV above the valence-band top and 4.81 eV below the conduction-band bottom. (+1/0) lies 2.75 eV above the valence-band top and 4.46 eV below the conduction-band bottom. (0/−1) lies 6.07 eV above the valence-band top and 1.14 eV below the conduction-band bottom.", "Counting from the valence-band top, the study from r²SCAN's energies, in the same gap, has (+2/+1) at 2.27 eV; (+1/0) at 2.72 eV; (0/−1) at 5.86 eV; (−1/−2) at 7.11 eV.", "At a charge of +2, its nearest C (at first 1.28 Å away) moves about 0.55 Å outwards. At a charge of +1, with one unpaired electron and 94% of the atoms' spin on one C and two O, its nearest C (at first 1.28 Å away) moves about 0.1 Å outwards. At a charge of 0, its nearest C (at first 1.28 Å away) moves about 0.25 Å inwards. At a charge of −1, with one unpaired electron and 64% of the atoms' spin on one C, its nearest C (at first 1.28 Å away) moves about 0.4 Å inwards.", "In the study in r²SCAN, the last electron at a charge of −1 is bound hardly more deeply, if at all, than one that traps itself in the perfect crystal, which gains 1.54 eV with its self-interaction avoided. So it may belong or pass to the host, and that charge may not be stable. HSE06 often makes so wide a gap too narrow, by a few tenths of an eV or, in the widest, by over 2 eV, so levels may lie further from one edge or both than is given, and one just inside the true gap may be missed."]}, "run_times": {"this_property": ["Our DFT code, r²SCAN single point (10 atoms, 98 k-points): 5 s on 4 vCPUs (AMD EPYC).", "Our DFT code, HSE06 single point with band energies (10 atoms, 4×4×4 k-mesh, bands at 3 k-points): 19 s on 16 vCPUs (AMD EPYC).", "Our DFT code, r²SCAN single point with band energies (10 atoms, 196 k-points, bands at 4 k-points): 6 s on 4 vCPUs (AMD EPYC).", "Our DFT code, r²SCAN DFPT Γ-point phonons, permittivity and Born charges with their ground state (10 atoms, 98 k-points, further k-points of its own for the field's response): 12 s on 16 vCPUs (AMD EPYC).", "pydefect, finite-size charge corrections, 16 runs: 2 to 4 s each on 4 vCPUs, summing to 36 s.", "Its runs, timed or not, include those on the perfect crystal, and the semilocal search for the defect's structures."]}}